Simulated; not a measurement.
{"formula": "Mn2O3F", "space_group": "C2", "property": "electric field gradients and quadrupole couplings", "method": {"name": "r²SCAN+U (U = 1.7 eV on Mn)", "program": "dft", "known_error": "In our tests on 74 crystals, none a known magnet or with a U, 83 quadrupole couplings lay typically 10% from the measured ones, but small ones can be far off, and in four salts with nearly degenerate d orbitals Fe's Mössbauer splittings were mostly 1.6 to 3 times too large."}, "notes": ["The gradients are for atoms at rest. Vzz is the tensor's principal value of largest size. A coupling is the size of eQVzz/h, for the isotope's tabulated quadrupole moment Q (Stone, IAEA, INDC(NDS)-0833, 2021). A site's number counts its element's sites in the structure's order.", "The gradients are those of the magnetic state, whose order, uneven filling of the orbitals or slight distortion can give a site a gradient or an asymmetry that the structure's symmetry forbids. Where it makes a site's atoms differ, the largest is given. An NQR line leaves out the hyperfine field of that order, which would split it.", "The remaining notes are on the crystal's structure and ground state.", "r²SCAN+U can choose the wrong magnetic order, or give one to a crystal that really has none."], "caution": "The crystal's structure or ground state is in some doubt; see the notes after the results.", "structure": {"cell": {"a": 8.579, "b": 6.502, "c": 6.908, "beta": 110.7}, "sites": [["Mn", "2a", 0, 0, 0], ["Mn", "2b", 0, 0.9911, 0.5], ["Mn", "4c", 0.1658, 0.4709, 0.1653], ["Mn", "4c", 0.1675, 0.4506, 0.6658], ["O", "2a", 0, 0.2848, 0], ["O", "4c", 0.0634, 0.4551, 0.3715], ["O", "4c", 0.0997, 0.9765, 0.2958], ["O", "4c", 0.1751, 0.1648, 0.6718], ["O", "4c", 0.2316, 0.98, 0.0415], ["F", "2a", 0, 0.7, 0], ["F", "4c", 0.1553, 0.7556, 0.6548]], "relaxed_in": "r²SCAN+U (U = 1.7 eV on Mn)", "starting_structure": "a calculated one from the Materials Project"}, "values": {"sites": {"Mn1": {"Vzz_1e21_V_per_m2": -2.14, "asymmetry": 0.04, "Vzz_axis": "at 90° to its shortest bond (to O)", "isotope": "55Mn", "quadrupole_coupling_size_MHz": 17.0, "highest_NQR_line_MHz": 5.11}, "Mn2": {"Vzz_1e21_V_per_m2": 1.54, "asymmetry": 0.76, "Vzz_axis": "towards a neighbouring O", "isotope": "55Mn", "quadrupole_coupling_size_MHz": 12.3, "highest_NQR_line_MHz": 3.38}, "Mn3": {"Vzz_1e21_V_per_m2": -2.1, "asymmetry": 0.4, "Vzz_axis": "towards a neighbouring O", "isotope": "55Mn", "quadrupole_coupling_size_MHz": 16.7, "highest_NQR_line_MHz": 4.87}, "Mn4": {"Vzz_1e21_V_per_m2": -2.57, "asymmetry": 0.63, "Vzz_axis": "at 87° to its shortest bond (to O)", "isotope": "55Mn", "quadrupole_coupling_size_MHz": 20.5, "highest_NQR_line_MHz": 5.77}, "O1": {"Vzz_1e21_V_per_m2": -11.8, "asymmetry": 0.53, "isotope": "17O", "quadrupole_coupling_size_MHz": 7.3, "highest_NQR_line_MHz": 2.09}, "O2": {"Vzz_1e21_V_per_m2": -11.8, "asymmetry": 0.07, "isotope": "17O", "quadrupole_coupling_size_MHz": 7.3, "highest_NQR_line_MHz": 2.19}, "O3": {"Vzz_1e21_V_per_m2": -11.9, "asymmetry": 0.13, "isotope": "17O", "quadrupole_coupling_size_MHz": 7.34, "highest_NQR_line_MHz": 2.19}, "O4": {"Vzz_1e21_V_per_m2": -12.3, "asymmetry": 0.51, "isotope": "17O", "quadrupole_coupling_size_MHz": 7.59, "highest_NQR_line_MHz": 2.18}, "O5": {"Vzz_1e21_V_per_m2": -11.4, "asymmetry": 0.05, "isotope": "17O", "quadrupole_coupling_size_MHz": 7.05, "highest_NQR_line_MHz": 2.11}, "F1": {"Vzz_1e21_V_per_m2": 11.3, "asymmetry": 0.65}, "F2": {"Vzz_1e21_V_per_m2": 11.2, "asymmetry": 0.73}}}, "ground_state": {"method": "r²SCAN+U", "program": "dft", "energy_above_hull_meV_per_atom": 42, "magnetic_order": "ferromagnetic", "kind_of_order_is_decided_in_this_method": false}, "notes_on_the_results": {"notes": ["By Löwdin's projections, Mn1's d orbitals hold 4.91 electrons, and dxy + dx²−y² − (dxz + dyz)/2 − dz² is +0.03, with z along the axis of Vzz; Mn3's d orbitals hold 4.99 electrons, and dxy + dx²−y² − (dxz + dyz)/2 − dz² is +0.08, with z along the axis of Vzz; Mn4's d orbitals hold 4.91 electrons, and dxy + dx²−y² − (dxz + dyz)/2 − dz² is +0.05, with z along the axis of Vzz. These counts move charge from anions to cations, so they compare only between sites with like neighbours, and to about 0.03 electron. A positive imbalance makes Vzz more positive, but uneven p orbitals, which aren't counted, often outweigh it.", "At O1, O2, O3, O4, O5, F1 and F2, a coarser mesh of k-points may change the gradient by up to a quarter, or by 0.04 × 10²¹ V/m² where it is small.", "The remaining notes are on the crystal's structure and ground state.", "Another structure of this formula, one from the Materials Project in space group Amm2, lies 8 meV per atom below the crystal.", "The gap depends on the magnetic order: on the k-points of the final runs in r²SCAN+U, an order with opposed spins at +9.5 meV per Mn has a gap of about 0.5 eV, where the given order has none.", "The electrons with a U may settle in several states, and this is the lowest that a search found in this cell.", "The crystal comes out as a metal with its U, which suits insulators: a U favours moments, and an order of charges or orbitals that would open a gap can be missed."]}, "run_times": {"this_property": ["r²SCAN+U single point with electric field gradients, 2 runs (18 atoms, spin-polarised): 2.8 min (486 k-points) and 6.6 min (1,152 k-points) on 16 vCPUs (Intel Xeon).", "r²SCAN+U single point (18 atoms, 486 k-points, spin-polarised): 84 s on 16 vCPUs (AMD EPYC).", "Together these used 2.9 vCPU-hours."]}}